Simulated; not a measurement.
{"formula": "Ca4SbI5", "space_group": "C2/m", "property": "electric field gradients and quadrupole couplings", "method": {"name": "r²SCAN+rVV10", "program": "dft", "known_error": "In our tests on 74 crystals, 83 quadrupole couplings of various elements lay typically 10% from the measured ones, and within 25% four times in five, though small ones can be far off."}, "notes": ["The gradients are for atoms at rest. Vzz is the tensor's principal value of largest size. A coupling is the size of eQVzz/h, for the isotope's tabulated quadrupole moment Q (Stone, IAEA, INDC(NDS)-0833, 2021). A site's number counts its element's sites in the structure's order.", "Spin–orbit coupling is left out, which can move the gradients at and beside Sb and I. In our tests it moved some heavy elements' by next to nothing, and Bi's in Bi₂Se₃ by over half.", "The remaining notes are on the crystal's structure and ground state.", "The gap of a halide in r²SCAN+rVV10 is typically 25 to 35% too narrow, by our tests."], "caution": "Some of these results are doubtful; see the notes after them.", "values": {"sites": {"Ca1": {"Vzz_1e21_V_per_m2": -1.09, "asymmetry": 0.16, "isotope": "43Ca", "quadrupole_coupling_size_MHz": 1.07, "highest_NQR_line_MHz": 0.229}, "Ca2": {"Vzz_1e21_V_per_m2": 1.53, "asymmetry": 0.56, "isotope": "43Ca", "quadrupole_coupling_size_MHz": 1.51, "highest_NQR_line_MHz": 0.314}, "Sb": {"Vzz_1e21_V_per_m2": 1.62, "asymmetry": 0.9, "isotope": "121Sb", "quadrupole_coupling_size_MHz": 21.2, "highest_NQR_line_MHz": 5.71}, "I1": {"Vzz_1e21_V_per_m2": -19.8, "asymmetry": 0.33, "Vzz_axis": "at 89° to its shortest bond (to Ca)", "isotope": "127I", "quadrupole_coupling_size_MHz": 330, "highest_NQR_line_MHz": 96.9}, "I2": {"Vzz_1e21_V_per_m2": 7.71, "asymmetry": 0.14, "Vzz_axis": "towards a neighbouring Ca", "isotope": "127I", "quadrupole_coupling_size_MHz": 128, "highest_NQR_line_MHz": 38.3}, "I3": {"Vzz_1e21_V_per_m2": -1.65, "asymmetry": 0.33, "Vzz_axis": "at 66° to its shortest bond (to Ca)", "isotope": "127I", "quadrupole_coupling_size_MHz": 27.5, "highest_NQR_line_MHz": 8.08}}}, "structure": {"cell": {"a": 19.523, "b": 4.499, "c": 8.879, "beta": 104.1}, "sites": [["Ca", "4i", 0.1616, 0, 0.0948], ["Ca", "4i", 0.4963, 0, 0.7616], ["Sb", "2a", 0, 0, 0], ["I", "2c", 0, 0, 0.5], ["I", "4i", 0.3308, 0, 0.1599], ["I", "4i", 0.3296, 0, 0.6576]], "relaxed_in": "r²SCAN+rVV10", "starting_structure": "a calculated one from the Alexandria database"}, "ground_state": {"method": "r²SCAN+rVV10", "program": "dft", "energy_above_hull_meV_per_atom": 6, "magnetic_order": "none"}, "notes_on_the_results": {"notes": ["By Löwdin's projections, I1's p orbital along the axis of Vzz holds 1.90 electrons, and the two across it 1.78 each on average; I2's p orbital along the axis of Vzz holds 1.78 electrons, and the two across it 1.82 each on average; I3's p orbital along the axis of Vzz holds 1.81 electrons, and the two across it 1.81 each on average. These counts move charge from anions to cations, so they compare only between sites with like neighbours, and to about 0.03 electron. In our tests an imbalance of under 0.2 electron followed the gradient poorly.", "Where the asymmetry is near 1, Vzz's sign and axis say little."]}, "run_times": {"this_property": ["r²SCAN+rVV10 single point with electric field gradients (10 atoms, 120 k-points): 15 s on 16 vCPUs (Intel Xeon).", "r²SCAN+rVV10 single point (10 atoms, 120 k-points): 10 s on 16 vCPUs (AMD EPYC).", "Together these used 6.7 vCPU-minutes."]}}